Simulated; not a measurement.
{"formula": "K4La3YTe8", "space_group": "R-3m", "property": "Bader charges", "method": {"name": "r²SCAN+rVV10, with Bader's analysis of the density", "program": "our DFT code", "known_error": "In our tests on over 100 crystals, our DFT code's and VASP's mean charges of an element differed by 0.01 e in the median, and by about 0.3 e at most, in perchlorates, where our DFT code's match a calculation with all the electrons."}, "notes": ["A Bader charge is not an oxidation state: in a salt it's usually smaller, and in an alloy it also counts how the atoms share the space.", "Our own script averages the atoms' charges, and gives any maximum of the density on a bond between two like atoms of a non-metal or metalloid to those atoms.", "The values leave out spin–orbit coupling.", "The remaining notes are on the crystal's structure and ground state.", "The gap in r²SCAN+rVV10 is typically 20 to 30% too narrow, by our tests.", "With spin–orbit coupling a gap in r²SCAN+rVV10 is usually too narrow, so it needn't be nearer the real one than the gap without."], "structure": {"cell": {"a": 9.261, "c": 24.262}, "sites": [["K", "3a", 0, 0, 0], ["K", "9e", 0.5, 0, 0], ["La", "9d", 0.5, 0, 0.5], ["Y", "3b", 0, 0, 0.5], ["Te", "6c", 0, 0, 0.2408], ["Te", "18h", 0.1616, 0.8384, 0.5723]], "relaxed_in": "r²SCAN+rVV10", "starting_structure": "a calculated one from the Alexandria database"}, "values": {"mean_charges_e": {"K": 0.8, "La": 1.76, "Y": 1.9, "Te": -1.29}, "mean_basin_volumes_Å3": {"K": 22.5, "La": 23.7, "Y": 17.0, "Te": 52.8}}, "ground_state": {"method": "r²SCAN+rVV10", "program": "our DFT code", "energy_above_hull_meV_per_atom": 5, "magnetic_order": "none"}, "run_times": {"this_property": ["Our DFT code, r²SCAN+rVV10 single point with Bader charges (16 atoms, 4×4×4 k-mesh): 65 s on 4 vCPUs (Intel Xeon)."]}}